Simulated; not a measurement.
{"material": "amorphous Ta₂O₅ on GaP", "family": "amorphous insulators on silicon, germanium and other cubic channels", "design": {"channel": "GaP", "host": "Ta", "guest": null, "share": 0.1, "nitrogen": 0}, "what": "one periodic stack of amorphous Ta₂O₅ and GaP(001), with two interfaces", "formula": "Ga48Ta32O92P40", "method": "A stack is periodic, with two abrupt interfaces on GaP(001), and has no native oxide, interlayer, hydrogen or fixed charge. Both of the channel's faces end in Ga. The insulator has just enough extra anions to take the electrons of the faces' cut bonds. The insulator was melted and quenched between the faces by the learned potential PET-MAD, with every mass set to 25 u, under restraints that keep the channel whole, its back bonds free of anions, the anions apart and the film unpolarised. Then r²SCAN relaxed it for up to about eight steps at one k-point, with the channel's inner planes held, and lined up the two sides by the potentials at their atoms. The insulator's edges are medians over 6 cells of the glass alone, which PET-MAD quenched and r²SCAN relaxed. They are from PBE0 with 1/ε∞ of exact exchange, in one snapshot of PET-MAD's zero-point and 300 K vibrations. The channel's edges are HSE06's at r²SCAN's lattice, with the valence edge raised as spin–orbit coupling raises r²SCAN's. The code is our DFT code, but for the channel's lattice and spin–orbit shift and the glass's ε∞, which are VASP's.", "check_against_measurements": {"summary": "This method failed its check, against internal photoemission from one group on 12 channels and photoemission from seven groups on silicon. Between channels, a change in the insulator's conduction edge over the channel's valence edge was 0.68 eV off (root mean square), where 0.5 was allowed and predicting no change gives 0.70. A change of insulator was 0.69 eV off for electrons, against 0.64, and 0.87 for holes, against 0.92. Without silica, both were about twice as far off as predicting no change. Against internal photoemission, the conduction edges of insulators other than silica lay 0.5 eV too low on silicon, on average, and 0.5 eV too high on germanium. Barriers for holes were 0.7 eV too high on average, and Al₂O₃'s and HfO₂'s on silicon 0.9 to 2.3 eV too high. Nine of the alloy channels weren't compared, SiGe among them. The channel's gap, which the barrier for electrons subtracts, is unchecked, as are the density, the permittivity and the bonds.", "properties": {}}, "caveats": ["The potential feels no long-range field, and it sets where the ions near the interface end up, and so the interface's dipole. Melting eight pairs again in r²SCAN moved their mean barriers by up to 0.7 eV, and the standard errors leave that out.", "A stack has a gap if r²SCAN gives it over 0.3 eV at its one k-point. The others are averaged in, and the mean is unsound if they are the majority.", "By our own rule, a cell is partly crystallised if its cations' strongest Bragg peak is over half a perfect crystal's. Glassy ones have 0.15 to 0.4 of it, and some lie between.", "The hybrid's gaps of these glasses can miss those of real films by about 2 eV either way. Silica's is 9.9 eV against a measured 8.9 (Afanas'ev and Stesmans, 2000)."], "this_stack": {"electron_barrier_ev": 0.476, "hole_barrier_ev": 2.967, "r2scan_gap_at_one_k_point_ev": 1.684}, "mean_of_all_stacks": {"electron_barrier_ev": 0.711, "hole_barrier_ev": 2.731, "percent_with_a_gap": 100.0}, "partly_crystallised": false, "strongest_bragg_peak_of_the_cations": 0.264, "mean_atom_of_the_channel_faces": {"bonds_to_insulator_anions": 2.062, "bonds_to_insulator_cations": 0.062, "bonds_along_the_face": 0.0, "share_with_under_four_bonds": 0.0}, "largest_force_left_ev_angstrom": 0.068, "quench_ps": 13.8, "structure_from_learned_potential": {"lattice_angstrom": [[10.9, 0.0, 0.0], [0.0, 10.9, 0.0], [0.0, 0.0, 31.934]], "sites_fractional": [["Ga", 0.9655, 0.9536, 0.4298], ["Ga", 0.2752, 0.2742, 0.4264], ["Ga", 0.0238, 0.5044, 0.4248], ["Ga", 0.2121, 0.7248, 0.4316], ["Ga", 0.5252, 0.9944, 0.4374], ["Ga", 0.7254, 0.234, 0.4318], ["Ga", 0.4631, 0.4986, 0.4313], ["Ga", 0.7663, 0.7373, 0.4198], ["P", 0.1325, 0.371, 0.3815], ["P", 0.3852, 0.1143, 0.3912], ["P", 0.1164, 0.867, 0.385], ["P", 0.3601, 0.627, 0.3844], ["P", 0.6175, 0.3798, 0.3907], ["P", 0.8715, 0.1204, 0.39], ["P", 0.6225, 0.8654, 0.3867], ["P", 0.8826, 0.6096, 0.3801], ["Ga", 0.998, 0.2452, 0.3435], ["Ga", 0.2499, 0.9977, 0.3452], ["Ga", 0.0002, 0.7466, 0.34], ["Ga", 0.2489, 0.5006, 0.3401], ["Ga", 0.5006, 0.2468, 0.345], ["Ga", 0.7477, 0.9995, 0.3435], ["Ga", 0.4928, 0.746, 0.3429], ["Ga", 0.7445, 0.492, 0.3422], ["P", 0.125, 0.125, 0.2987], ["P", 0.375, 0.375, 0.2987], ["P", 0.125, 0.625, 0.2987], ["P", 0.375, 0.875, 0.2987], ["P", 0.625, 0.125, 0.2987], ["P", 0.875, 0.375, 0.2987], ["P", 0.625, 0.625, 0.2987], ["P", 0.875, 0.875, 0.2987], ["Ga", 0.0, 0.0, 0.256], ["Ga", 0.25, 0.25, 0.256], ["Ga", 0.0, 0.5, 0.256], ["Ga", 0.25, 0.75, 0.256], ["Ga", 0.5, 0.0, 0.256], ["Ga", 0.75, 0.25, 0.256], ["Ga", 0.5, 0.5, 0.256], ["Ga", 0.75, 0.75, 0.256], ["P", 0.125, 0.375, 0.2133], ["P", 0.375, 0.125, 0.2133], ["P", 0.125, 0.875, 0.2133], ["P", 0.375, 0.625, 0.2133], ["P", 0.625, 0.375, 0.2133], ["P", 0.875, 0.125, 0.2133], ["P", 0.625, 0.875, 0.2133], ["P", 0.875, 0.625, 0.2133], ["Ga", 0.0, 0.25, 0.1707], ["Ga", 0.25, 0.0, 0.1707], ["Ga", 0.0, 0.75, 0.1707], ["Ga", 0.25, 0.5, 0.1707], ["Ga", 0.5, 0.25, 0.1707], ["Ga", 0.75, 0.0, 0.1707], ["Ga", 0.5, 0.75, 0.1707], ["Ga", 0.75, 0.5, 0.1707], ["P", 0.125, 0.125, 0.128], ["P", 0.375, 0.375, 0.128], ["P", 0.125, 0.625, 0.128], ["P", 0.375, 0.875, 0.128], ["P", 0.625, 0.125, 0.128], ["P", 0.875, 0.375, 0.128], ["P", 0.625, 0.625, 0.128], ["P", 0.875, 0.875, 0.128], ["Ga", 0.9973, 0.0027, 0.0887], ["Ga", 0.2615, 0.2435, 0.086], ["Ga", 0.0062, 0.4955, 0.0869], ["Ga", 0.2545, 0.7483, 0.084], ["Ga", 0.505, 0.9988, 0.0831], ["Ga", 0.7451, 0.2561, 0.0831], ["Ga", 0.5024, 0.5001, 0.0804], ["Ga", 0.7477, 0.7517, 0.088], ["P", 0.1501, 0.3821, 0.0464], ["P", 0.3814, 0.1266, 0.037], ["P", 0.1208, 0.8809, 0.0469], ["P", 0.3844, 0.6375, 0.036], ["P", 0.6268, 0.3729, 0.0317], ["P", 0.8816, 0.1304, 0.0465], ["P", 0.6449, 0.8838, 0.0443], ["P", 0.8733, 0.6212, 0.0499], ["Ga", 0.0253, 0.2478, 0.0111], ["Ga", 0.2232, 0.0185, 0.0035], ["Ga", 0.9909, 0.7534, 0.01], ["Ga", 0.2822, 0.4833, 0.9971], ["Ga", 0.4793, 0.2581, 0.9839], ["Ga", 0.7958, 0.9943, 0.9967], ["Ga", 0.5371, 0.761, 0.9982], ["Ga", 0.7416, 0.5391, 0.9992], ["O", 0.0769, 0.6748, 0.7193], ["Ta", 0.8302, 0.5551, 0.5927], ["O", 0.4054, 0.403, 0.967], ["O", 0.8706, 0.6794, 0.5502], ["O", 0.2056, 0.4835, 0.9415], ["O", 0.1308, 0.1919, 0.6199], ["Ta", 0.9932, 0.1293, 0.589], ["O", 0.9721, 0.2548, 0.8997], ["O", 0.3791, 0.6993, 0.78], ["O", 0.073, 0.6465, 0.9755], ["Ta", 0.3415, 0.4738, 0.6684], ["Ta", 0.974, 0.0666, 0.6904], ["O", 0.6046, 0.93, 0.8261], ["O", 0.9261, 0.0332, 0.6341], ["O", 0.0848, 0.2833, 0.8255], ["Ta", 0.3547, 0.1532, 0.8804], ["Ta", 0.3298, 0.8387, 0.9183], ["O", 0.7485, 0.2807, 0.4915], ["Ta", 0.6487, 0.5392, 0.8528], ["O", 0.3669, 0.0739, 0.6044], ["Ta", 0.8064, 0.8674, 0.7602], ["O", 0.409, 0.8546, 0.5614], ["O", 0.4813, 0.8652, 0.955], ["O", 0.973, 0.5889, 0.6284], ["O", 0.6787, 0.0852, 0.8814], ["O", 0.9214, 0.1331, 0.4919], ["O", 0.8504, 0.8492, 0.4554], ["O", 0.4436, 0.4077, 0.7979], ["O", 0.1377, 0.0561, 0.6829], ["O", 0.9112, 0.9197, 0.7162], ["Ta", 0.8319, 0.3766, 0.6911], ["O", 0.9667, 0.1477, 0.7458], ["O", 0.1635, 0.2001, 0.4613], ["O", 0.8674, 0.8339, 0.979], ["O", 0.9528, 0.7619, 0.898], ["O", 0.7524, 0.6471, 0.8796], ["O", 0.8971, 0.0754, 0.9574], ["Ta", 0.0024, 0.5992, 0.7708], ["O", 0.946, 0.486, 0.7136], ["Ta", 0.1085, 0.0943, 0.5014], ["Ta", 0.9149, 0.3161, 0.5122], ["O", 0.8948, 0.4285, 0.5573], ["O", 0.3763, 0.3758, 0.4543], ["O", 0.165, 0.4236, 0.6798], ["Ta", 0.5232, 0.8121, 0.7941], ["O", 0.1236, 0.1399, 0.9777], ["O", 0.7847, 0.4417, 0.6417], ["O", 0.2794, 0.0704, 0.522], ["O", 0.3518, 0.3001, 0.6537], ["O", 0.4709, 0.1599, 0.9326], ["Ta", 0.5614, 0.6023, 0.5866], ["Ta", 0.8056, 0.7372, 0.9278], ["O", 0.2008, 0.8291, 0.8759], ["Ta", 0.7335, 0.1034, 0.5184], ["O", 0.9883, 0.9872, 0.8858], ["Ta", 0.0234, 0.5082, 0.9434], ["O", 0.8555, 0.9062, 0.8161], ["O", 0.7394, 0.6527, 0.4698], ["Ta", 0.0884, 0.5751, 0.6723], ["O", 0.2904, 0.7668, 0.481], ["Ta", 0.3309, 0.5387, 0.7859], ["O", 0.8519, 0.5693, 0.9521], ["O", 0.2089, 0.1533, 0.764], ["Ta", 0.5866, 0.0049, 0.9235], ["O", 0.3788, 0.1378, 0.8236], ["O", 0.045, 0.7109, 0.8144], ["Ta", 0.058, 0.1411, 0.7948], ["O", 0.4842, 0.9249, 0.4901], ["O", 0.1011, 0.6215, 0.4528], ["O", 0.5561, 0.6812, 0.8333], ["Ta", 0.2805, 0.1433, 0.6486], ["O", 0.5277, 0.4874, 0.8914], ["O", 0.8852, 0.1655, 0.8261], ["O", 0.6988, 0.8682, 0.9178], ["O", 0.7045, 0.6676, 0.6144], ["O", 0.8307, 0.1768, 0.5645], ["O", 0.9051, 0.2314, 0.6755], ["O", 0.6569, 0.6661, 0.9721], ["O", 0.0584, 0.0083, 0.5588], ["O", 0.3338, 0.3235, 0.8864], ["O", 0.0068, 0.488, 0.8845], ["Ta", 0.026, 0.1113, 0.9228], ["O", 0.4759, 0.5302, 0.634], ["O", 0.9618, 0.4059, 0.4678], ["O", 0.5781, 0.1004, 0.5454], ["O", 0.4213, 0.6195, 0.5511], ["O", 0.3575, 0.669, 0.9224], ["O", 0.9322, 0.4669, 0.8015], ["O", 0.2465, 0.6198, 0.6529], ["O", 0.3822, 0.4967, 0.7236], ["O", 0.2018, 0.1065, 0.897], ["O", 0.7705, 0.4022, 0.8648], ["O", 0.4872, 0.2192, 0.7471], ["O", 0.7742, 0.9407, 0.5266], ["O", 0.0904, 0.9802, 0.8135], ["Ta", 0.7354, 0.0683, 0.8232], ["O", 0.0574, 0.2443, 0.5416], ["Ta", 0.3537, 0.4926, 0.9011], ["O", 0.4973, 0.6264, 0.4688], ["O", 0.6646, 0.4853, 0.5677], ["O", 0.6508, 0.0613, 0.9732], ["O", 0.8609, 0.7007, 0.7619], ["O", 0.98, 0.3737, 0.9746], ["Ta", 0.4207, 0.0137, 0.547], ["Ta", 0.37, 0.0982, 0.7577], ["Ta", 0.9332, 0.3622, 0.8507], ["O", 0.3587, 0.0779, 0.6979], ["O", 0.4222, 0.9708, 0.8898], ["O", 0.7286, 0.0304, 0.7644], ["O", 0.6217, 0.7393, 0.5378], ["O", 0.6666, 0.4845, 0.7965], ["O", 0.6422, 0.7982, 0.7529], ["Ta", 0.5902, 0.3372, 0.7747], ["O", 0.3063, 0.5449, 0.8482], ["O", 0.6521, 0.0954, 0.4602], ["O", 0.6487, 0.2224, 0.8119], ["O", 0.235, 0.9077, 0.9592], ["Ta", 0.0434, 0.8484, 0.8524], ["Ta", 0.7762, 0.7643, 0.5114], ["Ta", 0.4383, 0.7397, 0.5066], ["O", 0.0774, 0.9522, 0.4732], ["O", 0.1667, 0.5174, 0.775], ["O", 0.6948, 0.3532, 0.7254], ["O", 0.4113, 0.9377, 0.7726]]}, "structure_after_r2scan": {"lattice_angstrom": [[10.9, 0.0, 0.0], [0.0, 10.9, 0.0], [0.0, 0.0, 31.934]], "sites_fractional": [["Ga", 0.9621, 0.9611, 0.4273], ["Ga", 0.2748, 0.283, 0.426], ["Ga", 0.0201, 0.5085, 0.4234], ["Ga", 0.211, 0.7288, 0.4269], ["Ga", 0.5186, 0.0028, 0.4356], ["Ga", 0.7232, 0.2411, 0.4299], ["Ga", 0.4647, 0.5071, 0.4294], ["Ga", 0.7665, 0.7437, 0.4195], ["P", 0.1297, 0.3732, 0.3811], ["P", 0.3803, 0.1199, 0.3905], ["P", 0.1132, 0.8722, 0.3831], ["P", 0.3596, 0.6303, 0.382], ["P", 0.6166, 0.3852, 0.389], ["P", 0.8685, 0.1256, 0.3887], ["P", 0.62, 0.8691, 0.3866], ["P", 0.88, 0.6137, 0.3796], ["Ga", 0.9977, 0.246, 0.3428], ["Ga", 0.2495, 0.9996, 0.3442], ["Ga", 0.9997, 0.7472, 0.3393], ["Ga", 0.248, 0.5001, 0.3395], ["Ga", 0.4996, 0.2486, 0.3445], ["Ga", 0.7468, 0.9999, 0.3432], ["Ga", 0.495, 0.7481, 0.3421], ["Ga", 0.745, 0.4938, 0.3414], ["P", 0.125, 0.125, 0.2987], ["P", 0.375, 0.375, 0.2987], ["P", 0.125, 0.625, 0.2987], ["P", 0.375, 0.875, 0.2987], ["P", 0.625, 0.125, 0.2987], ["P", 0.875, 0.375, 0.2987], ["P", 0.625, 0.625, 0.2987], ["P", 0.875, 0.875, 0.2987], ["Ga", 0.0, 0.0, 0.256], ["Ga", 0.25, 0.25, 0.256], ["Ga", 0.0, 0.5, 0.256], ["Ga", 0.25, 0.75, 0.256], ["Ga", 0.5, 0.0, 0.256], ["Ga", 0.75, 0.25, 0.256], ["Ga", 0.5, 0.5, 0.256], ["Ga", 0.75, 0.75, 0.256], ["P", 0.125, 0.375, 0.2133], ["P", 0.375, 0.125, 0.2133], ["P", 0.125, 0.875, 0.2133], ["P", 0.375, 0.625, 0.2133], ["P", 0.625, 0.375, 0.2133], ["P", 0.875, 0.125, 0.2133], ["P", 0.625, 0.875, 0.2133], ["P", 0.875, 0.625, 0.2133], ["Ga", 0.0, 0.25, 0.1707], ["Ga", 0.25, 0.0, 0.1707], ["Ga", 0.0, 0.75, 0.1707], ["Ga", 0.25, 0.5, 0.1707], ["Ga", 0.5, 0.25, 0.1707], ["Ga", 0.75, 0.0, 0.1707], ["Ga", 0.5, 0.75, 0.1707], ["Ga", 0.75, 0.5, 0.1707], ["P", 0.125, 0.125, 0.128], ["P", 0.375, 0.375, 0.128], ["P", 0.125, 0.625, 0.128], ["P", 0.375, 0.875, 0.128], ["P", 0.625, 0.125, 0.128], ["P", 0.875, 0.375, 0.128], ["P", 0.625, 0.625, 0.128], ["P", 0.875, 0.875, 0.128], ["Ga", 0.996, 0.0032, 0.0886], ["Ga", 0.2601, 0.2438, 0.0858], ["Ga", 0.0044, 0.4968, 0.0867], ["Ga", 0.2525, 0.7489, 0.0841], ["Ga", 0.503, 0.9998, 0.083], ["Ga", 0.7436, 0.2563, 0.0832], ["Ga", 0.5008, 0.4997, 0.0806], ["Ga", 0.7474, 0.7517, 0.0876], ["P", 0.1476, 0.3817, 0.0456], ["P", 0.3759, 0.1252, 0.0354], ["P", 0.116, 0.8782, 0.046], ["P", 0.3799, 0.6349, 0.0352], ["P", 0.6227, 0.372, 0.0307], ["P", 0.8771, 0.1284, 0.0458], ["P", 0.6405, 0.8817, 0.0429], ["P", 0.8701, 0.6202, 0.0483], ["Ga", 0.0205, 0.248, 0.0112], ["Ga", 0.2152, 0.0167, 0.0025], ["Ga", 0.9855, 0.753, 0.0079], ["Ga", 0.2775, 0.4807, 0.9957], ["Ga", 0.4731, 0.2569, 0.9824], ["Ga", 0.7852, 0.9933, 0.9963], ["Ga", 0.5293, 0.7575, 0.9974], ["Ga", 0.7355, 0.5377, 0.9983], ["O", 0.0545, 0.682, 0.7188], ["Ta", 0.8041, 0.5682, 0.5927], ["O", 0.3996, 0.402, 0.9638], ["O", 0.8518, 0.6959, 0.5527], ["O", 0.1969, 0.4778, 0.94], ["O", 0.1151, 0.1931, 0.6189], ["Ta", 0.9752, 0.14, 0.5875], ["O", 0.9601, 0.2539, 0.8982], ["O", 0.3586, 0.6954, 0.7784], ["O", 0.0663, 0.6477, 0.972], ["Ta", 0.3125, 0.4748, 0.667], ["Ta", 0.9508, 0.0672, 0.6878], ["O", 0.592, 0.92, 0.8226], ["O", 0.9024, 0.0409, 0.631], ["O", 0.0696, 0.2848, 0.8225], ["Ta", 0.3416, 0.1494, 0.8794], ["Ta", 0.3175, 0.8355, 0.9173], ["O", 0.7352, 0.2935, 0.489], ["Ta", 0.6387, 0.5337, 0.8516], ["O", 0.3531, 0.0762, 0.6044], ["Ta", 0.7833, 0.8693, 0.7578], ["O", 0.3937, 0.8617, 0.5583], ["O", 0.4694, 0.8624, 0.9542], ["O", 0.9454, 0.6047, 0.6283], ["O", 0.6597, 0.0764, 0.8791], ["O", 0.9129, 0.153, 0.4895], ["O", 0.8497, 0.8578, 0.4536], ["O", 0.4242, 0.4022, 0.7926], ["O", 0.114, 0.0514, 0.6804], ["O", 0.8808, 0.9201, 0.7118], ["Ta", 0.8113, 0.3797, 0.6896], ["O", 0.9488, 0.1444, 0.7438], ["O", 0.1612, 0.2224, 0.463], ["O", 0.8606, 0.8318, 0.9764], ["O", 0.9376, 0.762, 0.8948], ["O", 0.7355, 0.6478, 0.8784], ["O", 0.8814, 0.0738, 0.9554], ["Ta", 0.983, 0.6034, 0.7703], ["O", 0.9232, 0.4913, 0.7124], ["Ta", 0.0964, 0.1138, 0.5002], ["Ta", 0.8991, 0.3322, 0.5117], ["O", 0.872, 0.4464, 0.5565], ["O", 0.3803, 0.383, 0.4523], ["O", 0.1365, 0.4286, 0.6764], ["Ta", 0.5068, 0.8063, 0.7911], ["O", 0.113, 0.137, 0.9766], ["O", 0.7633, 0.4492, 0.6407], ["O", 0.2656, 0.0815, 0.5225], ["O", 0.3272, 0.2987, 0.6553], ["O", 0.4574, 0.1564, 0.9309], ["Ta", 0.5329, 0.6059, 0.5855], ["Ta", 0.7927, 0.7354, 0.9273], ["O", 0.189, 0.8273, 0.8743], ["Ta", 0.7158, 0.1184, 0.5166], ["O", 0.9776, 0.9896, 0.8844], ["Ta", 0.0146, 0.5065, 0.9427], ["O", 0.8415, 0.9109, 0.8131], ["O", 0.7394, 0.6621, 0.4698], ["Ta", 0.0623, 0.5837, 0.6715], ["O", 0.2869, 0.7796, 0.4754], ["Ta", 0.3109, 0.5361, 0.7855], ["O", 0.8434, 0.5664, 0.9501], ["O", 0.1909, 0.1546, 0.7618], ["Ta", 0.5717, 0.0002, 0.9238], ["O", 0.3621, 0.1305, 0.822], ["O", 0.0297, 0.7143, 0.8127], ["Ta", 0.0407, 0.1395, 0.7929], ["O", 0.4743, 0.9377, 0.4882], ["O", 0.1054, 0.6231, 0.4494], ["O", 0.5454, 0.669, 0.8272], ["Ta", 0.2622, 0.1405, 0.6486], ["O", 0.5164, 0.4831, 0.8892], ["O", 0.8702, 0.1651, 0.824], ["O", 0.6859, 0.8658, 0.9172], ["O", 0.6724, 0.6778, 0.6128], ["O", 0.8139, 0.1923, 0.562], ["O", 0.8894, 0.2369, 0.6738], ["O", 0.6497, 0.6643, 0.9704], ["O", 0.0372, 0.0211, 0.5557], ["O", 0.325, 0.3199, 0.8836], ["O", 0.0008, 0.4876, 0.8832], ["Ta", 0.0128, 0.1119, 0.9228], ["O", 0.4441, 0.5276, 0.6299], ["O", 0.9503, 0.4188, 0.4671], ["O", 0.5619, 0.1129, 0.5436], ["O", 0.4064, 0.6284, 0.546], ["O", 0.3479, 0.6652, 0.9199], ["O", 0.9164, 0.4695, 0.8007], ["O", 0.2204, 0.6249, 0.6518], ["O", 0.3567, 0.501, 0.7211], ["O", 0.1879, 0.1075, 0.8955], ["O", 0.7604, 0.4001, 0.8637], ["O", 0.4734, 0.2069, 0.7456], ["O", 0.7613, 0.9566, 0.5225], ["O", 0.0773, 0.9797, 0.8115], ["Ta", 0.7228, 0.0655, 0.8223], ["O", 0.0402, 0.2608, 0.5423], ["Ta", 0.3431, 0.4877, 0.9005], ["O", 0.4957, 0.6412, 0.465], ["O", 0.6408, 0.4936, 0.5661], ["O", 0.6394, 0.0617, 0.9719], ["O", 0.84, 0.7028, 0.7616], ["O", 0.9733, 0.3709, 0.9735], ["Ta", 0.4059, 0.0227, 0.5468], ["Ta", 0.3515, 0.093, 0.7576], ["Ta", 0.9249, 0.3638, 0.8501], ["O", 0.3365, 0.0715, 0.6974], ["O", 0.4089, 0.9661, 0.8884], ["O", 0.7073, 0.0317, 0.7632], ["O", 0.6093, 0.7536, 0.5341], ["O", 0.6536, 0.4724, 0.7955], ["O", 0.6205, 0.7988, 0.7478], ["Ta", 0.5736, 0.3301, 0.773], ["O", 0.2911, 0.5378, 0.8471], ["O", 0.645, 0.1056, 0.4576], ["O", 0.631, 0.2172, 0.8112], ["O", 0.2224, 0.9059, 0.9574], ["Ta", 0.0315, 0.8498, 0.852], ["Ta", 0.7654, 0.7779, 0.5111], ["Ta", 0.4316, 0.7528, 0.5027], ["O", 0.0761, 0.9762, 0.469], ["O", 0.1475, 0.5188, 0.7723], ["O", 0.6744, 0.348, 0.723], ["O", 0.3926, 0.9311, 0.7704]]}, "definitions": "The barrier for holes is the channel's valence edge less the insulator's, and that for electrons is the insulator's conduction edge less the channel's. By our own rule, the glass's valence edge passes over one filled level for every 20 anions, which in oxides usually puts it 0.2 to 0.7 eV under the highest, and with nitrogen can put it further. Its conduction edge passes over up to as many empty levels that are spread over fewer than ten atoms.", "run_times": ["r²SCAN and HSE06 on the channel's crystal in our DFT code (8 atoms): 15 s on 16 vCPUs (AMD EPYC).", "melt, quench and vibrations of the glass with PET-MAD, 6 runs (98 atoms): 900 to 1,981 s each on 4 vCPUs (AMD EPYC, Intel Xeon).", "r²SCAN relaxation of the glass in our DFT code, 6 runs (98 atoms): 135 to 507 s each on 16 vCPUs (AMD EPYC, Intel Xeon).", "levels of the glass in our DFT code, once with HSE06 and twice with dielectric-dependent PBE0, 6 runs (98 atoms): 205 to 414 s each on 16 vCPUs (AMD EPYC).", "melt and quench of the insulator on the channel with PET-MAD, 10 runs (212 atoms): 488 to 17,994 s each on 16 vCPUs (AMD EPYC, Intel Xeon).", "r²SCAN relaxation of the stack in our DFT code, 10 runs (212 atoms): 161 to 490 s each on 16 vCPUs (AMD EPYC, Intel Xeon)."]}